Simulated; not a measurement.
{"material": "amorphous SiO₂/largely crystalline HfO₂ with an oxide layer of 50% Li and 50% Mg", "family": "dipole layers between amorphous silica and largely crystalline hafnia", "design": {"dopant": "Li", "codopant": "Mg", "share": 50}, "added_cations_1e14_per_cm2": {"Li": 3.63, "Mg": 3.63}, "method": "Learned potentials made this structure. NEP89 quenched the two films, and PET-MAD relaxed them, and then, with every mass set to 25 u, melted the middle of the stack at 5000 K, held it at 3200 K for 4.5 ps, cooled it to 1400 K in 9 ps and then to 100 K, and relaxed it. r²SCAN at 500 eV (PAW, Γ point, dipole correction) then relaxed it for up to 12 steps, towards 0.12 eV/Å. Atoms tagged 0 stayed where the potentials put them, and those tagged 2 moved as one body. The undoped stacks' and crystalline oxides' values were calculated beforehand in the DFT code, with the same PAW files. A threshold shift is the vacuum step of a blank, which is the same stack with a layer of HfO₂, less this stack's.", "check_against_measurements": "This method missed its check: for six elements, differences between mean shifts were 0.32 V off, where 0.25 was allowed and predicting no change gives 0.44. That supports a large change's direction, and not its size. The other quantities are unchecked. No measured shift was compared for Li.", "limits": "There is no silicon channel, gate metal or fixed charge, and the layer was put at the interface by hand. The potentials have no explicit long-range electrostatics. PET-MAD's energies favour large dipoles more than r²SCAN's do, so it probably exaggerates differences between layers. The slab's free faces can set its gap. The melt's height is fixed by an assumed volume for each oxide, which the added thickness mostly repeats.", "note": "This is one small glass. Its step scatters from glass to glass by 0.6 to 1.2 V, depending on the layer, so only the mean of many is a prediction. A state's shares are as the DFT code divides it among the atoms, and another division would give other shares.", "zero_of_the_shifts": "The blank only adds HfO₂ to HfO₂, which should shift nothing, yet its vacuum step lies 0.26 ± 0.05 V from that of the stack with no layer, for an unknown cause. So the zero of these shifts is unsure by about that much, and those from the blank were mostly more negative than the measured ones.", "threshold_shift_of_all_cells_V": {"mean": -0.678, "standard_error": 0.085, "cells": 128, "mean_from_the_stack_with_no_layer": -0.414}, "r2SCAN": {"vacuum_step_hafnia_less_silica_eV": -0.904, "slab_gap_eV": 4.417, "highest_filled_state_shares": {"O": 0.95, "Si": 0.04, "Hf": 0.0, "Mg": 0.01, "Li": 0.0}, "lowest_empty_state_shares": {"O": 0.4, "Si": 0.0, "Hf": 0.59, "Mg": 0.0, "Li": 0.0}, "threshold_shift_V": -0.798, "largest_force_left_eV_per_angstrom": 0.045, "dopants": {"Li": {"effective_coordination_number": 2.95, "oxygen_bond_angstrom": 2.012, "share_of_its_oxygens_on_Si": 0.91, "share_of_its_oxygens_on_Hf": 0.18}, "Mg": {"effective_coordination_number": 3.85, "oxygen_bond_angstrom": 1.995, "share_of_its_oxygens_on_Si": 0.67, "share_of_its_oxygens_on_Hf": 0.53}}, "Si_O_Si_bridges": 39, "oxygens_on_one_Si": 18, "O_O_bonds": 0}, "structure_from_the_learned_potentials": {"cell_angstrom": [10.5, 10.5, 28.0], "elements": "O O O O O Si Si Si Si O Si Si O O O O O O O O Si Si O O Si Si O O O O Si O O Si Si O O Si O O Si Si Si Si O Si O O O O O O Si Si O O O Si O O O O O Si O O O O O Si O O Hf O Hf Hf Hf Hf O O O O O O O O O O O Hf O O O O O O O O O O O O O O Hf Hf Hf O O O O O Hf Hf Hf O O O O O Hf Hf Hf Hf Hf Hf O Hf O Hf Hf O O O O O Hf Hf O O Hf O O O Mg O Mg Mg O O O O Mg Li Li O Li Li", "tags": "01101001111001001110010101100011110000111111101110000111000000000011100122111121112121122122212112121221121221212121121212212222112211112122211211111111111111", "positions_angstrom": [[1.5, 6.109, 8.742], [8.274, 1.315, 12.15], [8.927, 1.884, 16.712], [9.453, 1.032, 5.415], [4.282, 10.203, 13.939], [4.208, 8.184, 6.42], [9.647, 2.476, 6.21], [1.373, 6.244, 13.276], [0.216, 10.28, 17.919], [5.033, 0.161, 11.442], [8.125, 4.747, 9.63], [3.072, 6.487, 8.609], [7.533, 4.379, 8.112], [0.442, 1.081, 12.184], [8.498, 3.562, 5.797], [2.8, 2.696, 7.734], [2.143, 1.376, 10.033], [9.399, 9.591, 13.232], [9.45, 7.194, 15.251], [9.347, 2.106, 7.773], [7.524, 4.675, 6.525], [8.129, 1.781, 10.636], [7.769, 8.031, 7.854], [2.873, 2.027, 12.617], [6.704, 9.218, 7.884], [0.042, 6.738, 9.108], [10.378, 6.707, 12.815], [3.265, 4.152, 5.65], [8.193, 6.123, 6.141], [9.105, 8.671, 5.614], [2.023, 1.045, 11.683], [7.37, 0.021, 15.439], [9.171, 0.701, 9.904], [4.119, 9.747, 12.435], [9.963, 10.041, 5.927], [0.976, 9.902, 5.407], [5.645, 8.907, 6.699], [2.952, 1.328, 8.599], [6.661, 1.484, 10.045], [9.074, 4.797, 13.931], [9.114, 6.393, 13.84], [3.783, 6.86, 11.691], [9.544, 0.646, 12.941], [8.066, 1.489, 15.35], [9.566, 5.515, 9.499], [2.338, 2.895, 6.178], [9.368, 1.544, 14.317], [3.662, 6.734, 10.087], [7.706, 7.097, 13.428], [3.351, 7.867, 7.774], [0.69, 3.065, 6.046], [9.98, 10.101, 7.549], [4.397, 5.188, 6.288], [5.564, 0.299, 9.953], [6.017, 9.336, 9.364], [1.631, 6.711, 18.939], [5.934, 4.643, 6.085], [2.359, 10.478, 6.022], [3.961, 5.355, 7.857], [3.424, 9.337, 5.6], [2.252, 0.192, 7.655], [2.692, 1.472, 5.428], [4.458, 0.77, 8.863], [8.807, 7.499, 6.747], [10.143, 7.243, 7.61], [4.354, 6.725, 5.674], [0.164, 8.028, 10.026], [8.503, 3.302, 10.341], [7.132, 5.578, 10.52], [9.003, 0.622, 8.33], [7.481, 0.161, 7.901], [4.623, 8.21, 12.089], [3.991, 4.97, 22.164], [5.141, 3.22, 22.589], [8.309, 8.517, 18.421], [5.281, 3.219, 16.559], [2.493, 4.56, 15.244], [0.384, 6.959, 16.787], [10.391, 3.229, 22.593], [9.358, 0.044, 18.785], [4.54, 8.399, 16.918], [1.595, 3.184, 18.838], [2.699, 3.227, 22.539], [4.199, 6.647, 18.775], [5.461, 4.971, 20.775], [9.394, 4.668, 16.767], [1.496, 9.976, 18.921], [5.46, 8.472, 20.772], [10.387, 10.228, 22.588], [5.613, 10.171, 17.079], [7.945, 10.227, 22.538], [7.987, 8.476, 20.581], [5.462, 1.474, 20.77], [1.538, 6.435, 14.895], [2.696, 10.224, 22.535], [10.023, 8.998, 17.139], [4.012, 3.17, 18.19], [2.74, 1.479, 20.58], [0.958, 1.105, 17.263], [2.738, 8.478, 20.576], [9.372, 6.768, 18.294], [5.138, 10.223, 22.585], [5.136, 6.721, 22.587], [4.112, 3.335, 14.895], [5.585, 6.716, 17.313], [1.326, 10.229, 21.062], [2.931, 1.405, 18.259], [7.989, 4.975, 20.583], [10.387, 6.725, 22.589], [3.995, 1.184, 16.458], [7.944, 6.729, 22.538], [1.206, 3.1, 15.428], [6.58, 3.223, 21.063], [7.941, 1.67, 18.536], [1.329, 3.229, 21.064], [4.078, 10.261, 18.574], [6.884, 6.702, 18.898], [7.991, 1.478, 20.582], [6.834, 10.122, 18.794], [7.948, 3.226, 22.54], [2.899, 5.026, 18.494], [3.989, 8.472, 22.161], [9.239, 8.476, 22.166], [8.21, 4.944, 18.455], [6.575, 6.723, 21.064], [9.242, 4.975, 22.167], [2.695, 6.728, 22.531], [3.994, 1.473, 22.164], [4.078, 5.242, 16.646], [0.204, 3.173, 17.253], [6.577, 10.224, 21.063], [0.21, 8.478, 20.776], [9.353, 3.21, 18.836], [6.305, 1.601, 17.319], [1.458, 5.033, 17.039], [6.695, 4.962, 16.778], [9.243, 1.478, 22.167], [3.022, 8.377, 18.427], [0.212, 1.482, 20.776], [2.74, 4.973, 20.578], [1.324, 6.727, 21.06], [1.879, 8.209, 16.862], [6.84, 3.393, 18.969], [0.21, 4.977, 20.774], [6.471, 6.329, 12.088], [2.306, 7.118, 12.314], [8.229, 8.813, 14.728], [8.021, 4.351, 15.424], [2.57, 10.0, 11.868], [4.607, 5.64, 12.319], [7.012, 2.724, 15.12], [7.058, 8.308, 16.832], [3.591, 1.432, 14.435], [3.564, 3.858, 12.512], [0.85, 9.314, 8.842], [1.852, 4.684, 13.227], [0.024, 3.364, 13.844], [10.356, 8.426, 11.82]]}, "structure_after_r2SCAN": {"cell_angstrom": [10.5, 10.5, 28.0], "elements": "O O O O O Si Si Si Si O Si Si O O O O O O O O Si Si O O Si Si O O O O Si O O Si Si O O Si O O Si Si Si Si O Si O O O O O O Si Si O O O Si O O O O O Si O O O O O Si O O Hf O Hf Hf Hf Hf O O O O O O O O O O O Hf O O O O O O O O O O O O O O Hf Hf Hf O O O O O Hf Hf Hf O O O O O Hf Hf Hf Hf Hf Hf O Hf O Hf Hf O O O O O Hf Hf O O Hf O O O Mg O Mg Mg O O O O Mg Li Li O Li Li", "tags": "01101001111001001110010101100011110000111111101110000111000000000011100122111121112121122122212112121221121221212121121212212222112211112122211211111111111111", "positions_angstrom": [[1.5, 6.109, 8.742], [8.263, 1.235, 12.142], [8.956, 1.689, 16.656], [9.453, 1.032, 5.415], [4.227, 10.093, 13.916], [4.208, 8.184, 6.42], [9.647, 2.476, 6.21], [1.391, 6.123, 13.232], [0.261, 10.105, 17.85], [5.038, 0.106, 11.446], [8.136, 4.713, 9.625], [3.072, 6.487, 8.609], [7.533, 4.379, 8.112], [0.422, 0.933, 12.127], [8.498, 3.562, 5.797], [2.8, 2.696, 7.734], [2.12, 1.343, 10.015], [9.358, 9.455, 13.18], [9.494, 7.009, 15.211], [9.347, 2.106, 7.773], [7.524, 4.675, 6.525], [8.119, 1.75, 10.642], [7.769, 8.031, 7.854], [2.832, 1.922, 12.592], [6.704, 9.218, 7.884], [0.033, 6.717, 9.103], [10.396, 6.58, 12.767], [3.265, 4.152, 5.65], [8.193, 6.123, 6.141], [9.105, 8.671, 5.614], [2.003, 0.944, 11.642], [7.378, -0.136, 15.385], [9.165, 0.685, 9.9], [4.11, 9.669, 12.402], [9.963, 10.041, 5.927], [0.976, 9.902, 5.407], [5.645, 8.907, 6.699], [2.952, 1.328, 8.599], [6.649, 1.46, 10.058], [9.109, 4.639, 13.848], [9.144, 6.238, 13.797], [3.801, 6.793, 11.683], [9.528, 0.51, 12.894], [8.089, 1.323, 15.298], [9.577, 5.473, 9.476], [2.338, 2.895, 6.178], [9.398, 1.387, 14.281], [3.676, 6.702, 10.08], [7.73, 6.947, 13.418], [3.351, 7.867, 7.774], [0.69, 3.065, 6.046], [9.98, 10.101, 7.549], [4.397, 5.188, 6.288], [5.554, 0.275, 9.954], [6.01, 9.321, 9.357], [1.681, 6.538, 18.845], [5.934, 4.643, 6.085], [2.359, 10.478, 6.022], [3.961, 5.355, 7.857], [3.424, 9.337, 5.6], [2.252, 0.192, 7.655], [2.692, 1.472, 5.428], [4.458, 0.77, 8.863], [8.807, 7.499, 6.747], [10.143, 7.243, 7.61], [4.354, 6.725, 5.674], [0.135, 8.0, 10.031], [8.497, 3.27, 10.348], [7.145, 5.548, 10.511], [9.003, 0.622, 8.33], [7.481, 0.161, 7.901], [4.642, 8.139, 12.078], [4.056, 4.786, 22.084], [5.206, 3.035, 22.509], [8.358, 8.327, 18.338], [5.319, 3.053, 16.484], [2.522, 4.394, 15.167], [0.463, 6.798, 16.736], [10.456, 3.045, 22.513], [9.412, -0.14, 18.725], [4.602, 8.234, 16.86], [1.65, 3.009, 18.763], [2.764, 3.042, 22.46], [4.252, 6.47, 18.704], [5.527, 4.786, 20.695], [9.421, 4.454, 16.677], [1.544, 9.794, 18.844], [5.526, 8.288, 20.693], [10.453, 10.044, 22.508], [5.646, 10.014, 16.998], [8.011, 10.042, 22.459], [8.053, 8.292, 20.501], [5.527, 1.289, 20.69], [1.56, 6.283, 14.85], [2.762, 10.039, 22.456], [10.077, 8.819, 17.065], [4.064, 3.005, 18.122], [2.806, 1.294, 20.501], [0.992, 0.931, 17.198], [2.804, 8.293, 20.496], [9.425, 6.577, 18.213], [5.203, 10.038, 22.506], [5.201, 6.536, 22.508], [4.143, 3.186, 14.817], [5.63, 6.541, 17.244], [1.392, 10.044, 20.983], [2.975, 1.24, 18.187], [8.055, 4.79, 20.504], [10.452, 6.541, 22.509], [4.015, 1.037, 16.395], [8.01, 6.545, 22.459], [1.274, 2.905, 15.342], [6.645, 3.038, 20.983], [7.981, 1.481, 18.464], [1.395, 3.045, 20.985], [4.125, 10.104, 18.501], [6.94, 6.535, 18.819], [8.056, 1.294, 20.502], [6.886, 9.931, 18.701], [8.013, 3.042, 22.46], [2.951, 4.851, 18.412], [4.054, 8.287, 22.082], [9.304, 8.291, 22.087], [8.266, 4.76, 18.373], [6.641, 6.538, 20.984], [9.308, 4.791, 22.088], [2.76, 6.543, 22.452], [4.059, 1.288, 22.084], [4.116, 5.079, 16.57], [0.247, 2.992, 17.182], [6.643, 10.04, 20.983], [0.276, 8.293, 20.697], [9.41, 3.027, 18.763], [6.324, 1.432, 17.268], [1.494, 4.841, 16.965], [6.731, 4.79, 16.711], [9.308, 1.294, 22.088], [3.084, 8.211, 18.352], [0.278, 1.297, 20.697], [2.805, 4.788, 20.499], [1.39, 6.542, 20.98], [1.95, 8.055, 16.787], [6.898, 3.214, 18.888], [0.276, 4.792, 20.695], [6.475, 6.235, 12.094], [2.329, 7.03, 12.313], [8.239, 8.628, 14.737], [8.043, 4.2, 15.338], [2.581, 9.908, 11.781], [4.616, 5.559, 12.299], [7.041, 2.56, 15.073], [7.131, 8.112, 16.727], [3.514, 1.309, 14.412], [3.568, 3.739, 12.432], [0.836, 9.316, 8.893], [1.87, 4.563, 13.156], [0.078, 3.214, 13.748], [10.269, 8.31, 11.817]]}, "run_times": ["melt and quench of 2 cells with the learned potential PET-MAD, 64 runs (158 atoms): 2,810 to 4,881 s each on 4 vCPUs (AMD EPYC, Intel Xeon).", "r²SCAN relaxation, 128 runs (158 atoms): 86 to 916 s each on 16 vCPUs (AMD EPYC, Intel Xeon).", "HSE06 single point, 4 runs (158 atoms): 367 to 1,049 s each on 16 vCPUs (AMD EPYC, Intel Xeon)."]}